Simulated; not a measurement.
{"formula": "Gd2Ti2O7", "space_group": "C2/m", "property": "electronic permittivity and Born charges", "method": {"name": "HSE06 perturbation theory, with the ions held, on the structure from r²SCAN, in its magnetic order", "program": "dft", "known_error": "In our tests of HSE06 on 15 magnetic insulators, beside four in which it gave no value or didn't finish, the electronic permittivity was typically 6% from the measured one, and no crystal's mean error was much over 10%, except in two compounds of Eu, whose values were 20 and 51% too high."}, "notes": ["The indices and the reflectance, at normal incidence, hold well below the gap and above the vibrations, and the polarisability is by Clausius and Mossotti's relation. A single permittivity is a mean over directions, and the single index and the reflectance follow from the mean electronic permittivity. The principal indices are listed lowest first, and the birefringence is their spread.", "Tensors have x along a and y in the plane of a and b, and a Born tensor is that of the atom at its site's listed position, with a row for each direction of the field. An element's sites are numbered in the structure's order.", "The structure's stability wasn't tested in HSE06.", "The remaining notes are on the crystal's structure and ground state.", "In a wide-gap oxide of Ti, V, Nb, Ta, Mo or W, the gap in r²SCAN is typically 0 to 15% below the measured edge of absorption, by our tests.", "r²SCAN can choose the wrong magnetic order, or give one to a crystal that really has none."], "values": {"electronic_permittivity": 3.67, "refractive_index": 1.92, "principal_refractive_indices": [1.899, 1.902, 1.948], "birefringence": 0.049, "reflectance_below_the_gap": 0.099, "electronic_polarisability_Å3_per_formula_unit": 18.8, "electronic_permittivity_tensor": [[3.8, 0, -0.01], [0, 3.61, 0], [-0.01, 0, 3.62]], "born_charges_e": [{"site": "Gd", "mean": 4.08, "tensor": [[4.1, 0, 0.12], [0, 4.19, 0], [0.08, 0, 3.94]]}, {"site": "Ti", "mean": 4.55, "tensor": [[5.19, 0, -0.2], [0, 4.07, 0], [-0.16, 0, 4.4]]}, {"site": "O1", "mean": -2.58, "tensor": [[-5.55, 0, 1.26], [0, -0.9, 0], [1.38, 0, -1.27]]}, {"site": "O2", "mean": -2.5, "tensor": [[-2.16, 0, -1.13], [0, -1.92, 0], [-0.88, 0, -3.42]]}, {"site": "O3", "mean": -2.42, "tensor": [[-2.18, 0.04, 0.29], [0.24, -2.95, 1.47], [0.14, 1.51, -2.14]]}]}, "measured": ["Measured on Gd2Ti2O7 (Fd-3m): refractive index 2.34 (film, approximate)."], "structure": {"cell": {"a": 6.938, "b": 9.421, "c": 5.216, "beta": 101.39}, "sites": [["Gd", "4g", 0, 0.3078, 0], ["Ti", "4i", 0.2406, 0, 0.4067], ["O", "2c", 0, 0, 0.5], ["O", "4i", 0.4159, 0, 0.7219], ["O", "8j", 0.2366, 0.1607, 0.2117]], "relaxed_in": "r²SCAN", "starting_structure": "a calculated one from the Alexandria database"}, "ground_state": {"method": "r²SCAN", "program": "dft", "energy_above_hull_meV_per_atom": 44, "magnetic_order": "antiferromagnetic"}, "notes_on_the_results": {"notes": ["The remaining notes are on the crystal's structure and ground state.", "The crystal lies 44 meV per atom above another structure of this formula, one from the Materials Project in space group Fd-3m."]}, "run_times": {"this_property": ["HSE06 single point (11 atoms, 16 k-points, spin-polarised): 23 s on 16 vCPUs (AMD EPYC).", "HSE06 DFPT permittivity and Born charges with their ground state (11 atoms, 16 k-points, spin-polarised): 6.5 min on 16 vCPUs (AMD EPYC).", "Together these used 1.8 vCPU-hours."]}}